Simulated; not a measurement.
{"property": "hyperfine couplings of a paramagnetic defect, as ESR and ENDOR would see them", "host": "Hf₀.₅Zr₀.₅O₂ in hafnia's polar orthorhombic form, with Hf and Zr in alternate (001) planes", "formula": "HfZrO4", "defect": "La on a site of Hf next to Sr on a site of Hf", "symbol": "La_Hf–Sr_Hf", "charge": 0, "spin_S": "1/2", "method": "Every coupling is calculated by DFT, and not measured, in the plane-wave PAW program VASP 6.6.1 (a patched build), with the tensors as in Szász, Hornos, Marsman and Gali (Phys. Rev. B 88, 075202). Each is under its method's name: the screened hybrid HSE06; DD-PBE0, an unscreened hybrid with a share of 1/ε∞ = 0.205 of exact exchange (with ε∞ from r²SCAN in our DFT code); the meta-GGA r²SCAN; or the GGA PBEsol. With less exact exchange a trapped carrier tends to spread further. The cell has 144 sites, on r²SCAN's lattice from our DFT code, with the Γ point alone, a cutoff of 400 eV and the PAW files Hf_sv, La_GW, O, Sr_sv_GW and Zr_sv_GW. The starting structure and the spin came from an earlier search over sites, shapes and spins, in r²SCAN and HSE06 in our DFT code. HSE06 relaxed it at that spin, aiming at forces under 0.05 eV/Å. Each method was then made self-consistent at that one structure and spin, from HSE06's orbitals. The contact term includes VASP's perturbative term for the core's polarisation at O, which VASP finds with a GGA's potential in every method. It leaves out the frozen core's polarisation at Hf, La, Sr and Zr. No quadrupole coupling is given for La and Hf, as the field gradient there depends too much on the PAW file or on spin–orbit coupling. The calculation is scalar-relativistic, with no spin–orbit coupling, and so has no g shift and no orbital term. It has no vibrations either. Nuclear spins, moments and abundances are from EasySpin's table, after Stone (IAEA INDC(NDS)-0658 and 0650).", "lab_check": "For nuclei other than transition-metal guests' own, the method passed its check against 73 measured couplings of 45 centres: HSE06's median error in a coupling's size was 7%, with 65 within 30%. DD-PBE0's was 7%, r²SCAN's 10% and PBEsol's 19%. HSE06's median error in 16 measured quadrupole couplings' sizes was 8%, and 58 of 71 centres had the point group of their source's model. Signs weren't checked, and many of the measured values were read from abstracts or from others' tables. Another 8 measured centres have no finished calculation.", "known_error": "In tests in HSE06 on a few centres, the largest coupling of the atom with the most spin changed by up to 7% in a cell twice as large (5 centres, in SiC, AlN, Si₃N₄ and HfO₂), by up to 3% with a higher cutoff and finer grids (9 centres), and by under 1% when relaxed further (10). In the first two of those tests, weaker couplings changed by up to 11% and 6%. All of those were at the Γ point. For five more centres in smaller cells of InGaZnO₄, In₂O₃ and ZnO, three of them at a mean-value point, the higher cutoff and finer grids changed none by over 4%. In narrower gaps the spin reaches further, and the errors are larger: for Se⁺ in Si, in PBEsol, 512 sites on a mesh changed the nearest Si's coupling by about 20%, and a weaker one by over a factor of two. Each PAW file was tested on a few small radicals or free ions, against all-electron X2C in PySCF in the same functional, with the coupling's operator by our own code. Each isotope below has VASP's error in a for the worst test with s-like spin, and for the worst with pure p or d spin, whose a comes from polarisation alone, where there was such a test. Those errors are percentages of the all-electron HSE06 value, and a positive one lies on the side away from zero. With p or d spin, much of r²SCAN's and PBEsol's difference from HSE06 in a is this error in the core's treatment, so b and the atoms' spins compare the functionals more fairly. The field gradients weren't tested in that way. Quadrupole couplings of B, Zn, Ga, Ge and In may be somewhat off. Searching 61 defects again, with three times the random moves, found a lower state at 7 of their 183 stable charges (4%).", "definitions": "Couplings are for H = S·A·I, with the state's whole spin S, and include the sign of the isotope's magnetic moment. The isotropic part a is the contact term. The axial part b is half of the dipolar principal value of largest size, so an axial tensor has a + 2b along its axis and a − b across it. At g = 2, 28.0 MHz splits a line by 1 mT. Vzz is the electric field gradient's principal value of largest size, and η is |Vxx − Vyy|/|Vzz|. In the methods other than HSE06, b and Vzz are from the principal values whose axes lie nearest to HSE06's. An atom's spin is the net spin, in electrons, of all the space that is nearer to it than to any other atom, so a vacancy's is shared among its neighbours. The parts by angular momentum are those within its PAW sphere, which misses much of a diffuse orbital and can take in some of a neighbour's. Places are in Å from the defect's middle. They and the axes are in the Cartesian frame of the primitive cell below. A small v is a vacancy.", "notes": ["The search met a lower state, at this charge or another, in which the host had rearranged further or another defect had formed. That state wasn't taken as a start.", "A small a of Zr is rough, and wasn't used in finding the point group. The couplings were calculated with VASP's fine grid doubled. "], "structure_in_HSE06": {"in_words": "One La lies on a 7-fold site of Hf, with 8 O at 2.30 to 2.97 Å. One Sr lies 0.47 Å from a 7-fold site of Hf, with 8 O at 2.22 to 2.68 Å. Those two atoms are 3.72 Å apart. Of the host's other atoms, these have drawn together: O–O from 2.54 to 1.47 Å.", "atoms_as_element_x_y_z_spin": ["La 1.45 -1.16 -0.07 0.00", "Sr -1.45 1.16 0.07 0.02", "O -2.66 2.52 1.34 0.01", "O -1.93 -0.86 -0.86 0.58", "O 0.07 -2.46 1.24 0.00", "O 3.42 -0.23 -0.91 0.00", "O 0.69 1.06 -0.87 0.00", "O 2.23 -0.26 1.96 0.00", "O -0.35 0.15 1.90 0.00", "O -2.79 2.49 -1.42 0.00", "O 2.72 -2.78 -1.39 0.00", "O 2.83 -2.72 1.23 0.00", "O -0.08 -2.47 -1.48 0.00", "O 0.23 2.39 -1.27 0.00", "O 0.20 2.79 1.29 0.00", "O -3.07 -0.28 1.63 0.00", "O -2.66 -2.73 -1.32 0.38"]}, "spin_on_all_atoms_by_element": {"HSE06": {"Hf": -0.02, "La": 0.0, "O": 1.0, "Sr": 0.03, "Zr": -0.01}, "DD-PBE0": {"Hf": -0.02, "La": 0.0, "O": 1.0, "Sr": 0.03, "Zr": 0.0}, "r²SCAN": {"Hf": -0.02, "La": 0.0, "O": 1.0, "Sr": 0.03, "Zr": -0.01}, "PBEsol": {"Hf": -0.01, "La": 0.0, "O": 0.99, "Sr": 0.03, "Zr": 0.0}}, "isotopes": {"⁸⁷Sr": {"I": "9/2", "γ/2π_MHz/T": -1.851, "Q_barn": 0.305, "natural_abundance_percent": 7.0, "tests_on_radicals": {"with s-like spin": {"all_electron_a_in_HSE06_MHz": -405, "VASP's_error_percent": {"HSE06": -2, "r²SCAN": 24, "PBEsol": -1}}, "VASP's_error_in_b_in_HSE06_percent": 8}}, "¹³⁹La": {"I": "7/2", "γ/2π_MHz/T": 6.061, "Q_barn": 0.2, "natural_abundance_percent": 99.91, "tests_on_radicals": {"with pure d spin": "none", "with s-like spin": {"all_electron_a_in_HSE06_MHz": 2920, "VASP's_error_percent": {"HSE06": -8, "r²SCAN": -11, "PBEsol": -17}}, "VASP's_error_in_b_in_HSE06_percent": -2}}, "¹⁷O": {"I": "5/2", "γ/2π_MHz/T": -5.774, "Q_barn": -0.0256, "natural_abundance_percent": 0.038, "tests_on_radicals": {"with s-like spin": {"all_electron_a_in_HSE06_MHz": -275, "VASP's_error_percent": {"HSE06": 3, "r²SCAN": 15, "PBEsol": 6}}, "with pure p spin": {"all_electron_a_in_HSE06_MHz": -58.8, "VASP's_error_percent": {"HSE06": 5, "r²SCAN": 69, "PBEsol": 19}}, "VASP's_error_in_b_in_HSE06_percent": 2}}, "⁹¹Zr": {"I": "5/2", "γ/2π_MHz/T": -3.975, "Q_barn": -0.176, "natural_abundance_percent": 11.22, "tests_on_radicals": {"with pure d spin": {"all_electron_a_in_HSE06_MHz": 241, "VASP's_error_percent": {"HSE06": 16, "r²SCAN": 58}}, "with s-like spin": {"all_electron_a_in_HSE06_MHz": -255, "VASP's_error_percent": {"HSE06": -12, "r²SCAN": -9, "PBEsol": -10}}, "VASP's_error_in_b_in_HSE06_percent": 0}}, "¹⁷⁷Hf": {"I": "7/2", "γ/2π_MHz/T": 1.728, "Q_barn": 3.37, "natural_abundance_percent": 18.6, "tests_on_radicals": {"with pure d spin": "none", "with s-like spin": {"all_electron_a_in_HSE06_MHz": 511, "VASP's_error_percent": {"HSE06": 10, "r²SCAN": 10, "PBEsol": 12}}, "VASP's_error_in_b_in_HSE06_percent": -7}}}, "about_the_shells": "No symmetry was imposed on the runs. The approximate point group has those of the crystal's operations that keep the nearby atoms within 0.07 Å (0.2 Å in a flexible network, if its bonds match), and the main spins and their couplings within 15%, in HSE06 or on a mesh if one was run. Spins and tensors are averaged over it, since the supercell and its k-point often have less symmetry than the defect. Where they split like nuclei by more than that, the group found is too low. A shell is the nuclei of one element that lie about as far from the defect's middle and whose principal values match within about 5% of the largest, by symmetry or by chance. Its values are their mean, and its place, neighbours and axis are those of one of them. Only the defect's own atoms, those with the most spin and the most strongly coupled are given, and none that lies nearly as close to the defect's image in the next cell. The values are for one frozen structure, whose spin can be gathered on fewer atoms than ESR finds. A real centre that hops or tunnels between like distortions shows their average, and one on another of the host's sites may differ.", "approximate_point_group": "C1", "shells": [{"nucleus": "⁸⁷Sr", "count": 1, "role": "the defect's own", "place_Å": "-1.45 1.16 0.07", "from_the_nearest_atom_with_the_most_spin_Å": 2.28, "neighbours": "8 O at 2.22 to 2.68 Å", "spin_on_each_atom": {"HSE06": 0.025, "DD-PBE0": 0.025, "r²SCAN": 0.025, "PBEsol": 0.026}, "spin_in_its_sphere_in_HSE06": {"s": 0.009, "p": 0.015, "d": 0.017, "f": 0.003}, "isotropic_a_MHz": {"HSE06": -21.6, "DD-PBE0": -20.9, "r²SCAN": -25.8, "PBEsol": -14.1}, "axial_b_MHz": {"HSE06": -8.09, "DD-PBE0": -8.12, "r²SCAN": -8.35, "PBEsol": -8.64}, "principal_values_in_HSE06_MHz": [-37.7, -13.5, -13.4], "axis_of_b_in_HSE06": "0.14 0.85 0.50", "quadrupole_coupling_eQVzz/h_MHz": {"HSE06": -55.6, "DD-PBE0": -55.6, "r²SCAN": -55.9, "PBEsol": -54.0}, "η_in_HSE06": 0.9}, {"nucleus": "¹³⁹La", "count": 1, "role": "the defect's own", "place_Å": "1.45 -1.16 -0.07", "from_the_nearest_atom_with_the_most_spin_Å": 3.49, "neighbours": "8 O at 2.30 to 2.97 Å", "spin_on_each_atom": {"HSE06": 0.0, "DD-PBE0": 0.0, "r²SCAN": 0.0, "PBEsol": 0.0}, "isotropic_a_MHz": {"HSE06": 0.35, "DD-PBE0": 0.31, "r²SCAN": 0.22, "PBEsol": -0.39}, "axial_b_MHz": {"HSE06": 0.37, "DD-PBE0": 0.38, "r²SCAN": 0.42, "PBEsol": 0.55}, "principal_values_in_HSE06_MHz": [1.09, -0.09, 0.05], "axis_of_b_in_HSE06": "0.87 0.07 0.48"}, {"nucleus": "¹⁷O", "count": 1, "role": "the one with the most spin in HSE06", "place_Å": "-1.93 -0.86 -0.86", "neighbours": "1 O at 2.06 Å, 1 Zr at 2.11 Å, 1 Hf at 2.12 Å and 1 Sr at 2.28 Å", "spin_on_each_atom": {"HSE06": 0.577, "DD-PBE0": 0.566, "r²SCAN": 0.543, "PBEsol": 0.488}, "spin_in_its_sphere_in_HSE06": {"s": 0.012, "p": 0.497}, "isotropic_a_MHz": {"HSE06": -64.5, "DD-PBE0": -59.8, "r²SCAN": -91.9, "PBEsol": -43.8}, "core's_part_of_a_in_HSE06_MHz": 80.8, "axial_b_MHz": {"HSE06": -94.0, "DD-PBE0": -92.2, "r²SCAN": -88.9, "PBEsol": -77.2}, "principal_values_in_HSE06_MHz": [-252, 30.0, 29.1], "axis_of_b_in_HSE06": "0.23 0.95 0.19", "quadrupole_coupling_eQVzz/h_MHz": {"HSE06": -9.23, "DD-PBE0": -8.97, "r²SCAN": -8.3, "PBEsol": -6.97}, "η_in_HSE06": 0.37}, {"nucleus": "¹⁷O", "count": 1, "place_Å": "-2.66 -2.73 -1.32", "from_the_nearest_atom_with_the_most_spin_Å": 2.06, "neighbours": "1 O at 2.06 Å, 2 Hf at 2.17 to 2.26 Å and 2 Zr at 2.18 to 2.38 Å", "spin_on_each_atom": {"HSE06": 0.376, "DD-PBE0": 0.378, "r²SCAN": 0.372, "PBEsol": 0.36}, "spin_in_its_sphere_in_HSE06": {"s": 0.012, "p": 0.325}, "isotropic_a_MHz": {"HSE06": -79.5, "DD-PBE0": -74.8, "r²SCAN": -92.5, "PBEsol": -55.6}, "core's_part_of_a_in_HSE06_MHz": 53.1, "axial_b_MHz": {"HSE06": -62.1, "DD-PBE0": -62.2, "r²SCAN": -61.4, "PBEsol": -57.3}, "principal_values_in_HSE06_MHz": [-204, -17.5, -17.2], "axis_of_b_in_HSE06": "0.40 0.91 0.12", "quadrupole_coupling_eQVzz/h_MHz": {"HSE06": -5.72, "DD-PBE0": -5.75, "r²SCAN": -5.55, "PBEsol": -5.17}, "η_in_HSE06": 0.19}, {"nucleus": "⁹¹Zr", "count": 1, "place_Å": "-4.05 -3.74 -2.65", "from_the_nearest_atom_with_the_most_spin_Å": 4.0, "neighbours": "7 O at 2.01 to 2.29 Å", "spin_on_each_atom": {"HSE06": 0.009, "DD-PBE0": 0.01, "r²SCAN": 0.009, "PBEsol": 0.01}, "spin_in_its_sphere_in_HSE06": {"s": 0.003, "p": 0.003, "d": 0.003, "f": 0.001}, "isotropic_a_MHz": {"HSE06": -17.6, "DD-PBE0": -17.3, "r²SCAN": -15.4, "PBEsol": -12.1}, "axial_b_MHz": {"HSE06": -5.87, "DD-PBE0": -6.02, "r²SCAN": -6.28, "PBEsol": -6.69}, "principal_values_in_HSE06_MHz": [-29.3, -11.8, -11.6], "axis_of_b_in_HSE06": "0.75 0.27 0.60", "quadrupole_coupling_eQVzz/h_MHz": {"HSE06": 22.8, "DD-PBE0": 22.8, "r²SCAN": 22.3, "PBEsol": 22.4}, "η_in_HSE06": 0.63}, {"nucleus": "¹⁷⁷Hf", "count": 1, "place_Å": "-3.80 -1.42 -0.02", "from_the_nearest_atom_with_the_most_spin_Å": 2.12, "neighbours": "7 O at 2.03 to 2.22 Å", "spin_on_each_atom": {"HSE06": -0.013, "DD-PBE0": -0.012, "r²SCAN": -0.012, "PBEsol": -0.009}, "spin_in_its_sphere_in_HSE06": {"s": -0.001, "p": -0.001, "d": -0.013}, "isotropic_a_MHz": {"HSE06": -24.7, "DD-PBE0": -23.4, "r²SCAN": -22.1, "PBEsol": -18.0}, "axial_b_MHz": {"HSE06": -0.78, "DD-PBE0": -0.75, "r²SCAN": -0.76, "PBEsol": -0.67}, "principal_values_in_HSE06_MHz": [-26.2, -24.5, -23.3], "axis_of_b_in_HSE06": "-0.60 0.06 0.79"}, {"nucleus": "⁹¹Zr", "count": 1, "place_Å": "-1.35 -1.41 -2.81", "from_the_nearest_atom_with_the_most_spin_Å": 2.11, "neighbours": "7 O at 2.03 to 2.38 Å", "spin_on_each_atom": {"HSE06": -0.013, "DD-PBE0": -0.012, "r²SCAN": -0.012, "PBEsol": -0.008}, "spin_in_its_sphere_in_HSE06": {"s": -0.003, "p": -0.001, "d": -0.01}, "isotropic_a_MHz": {"HSE06": 14.6, "DD-PBE0": 13.8, "r²SCAN": 12.4, "PBEsol": 10.3}, "axial_b_MHz": {"HSE06": 0.81, "DD-PBE0": 0.76, "r²SCAN": 0.68, "PBEsol": 0.52}, "principal_values_in_HSE06_MHz": [16.2, 14.0, 13.5], "axis_of_b_in_HSE06": "0.79 0.48 -0.39", "quadrupole_coupling_eQVzz/h_MHz": {"HSE06": -22.3, "DD-PBE0": -22.1, "r²SCAN": -21.6, "PBEsol": -20.6}, "η_in_HSE06": 0.91}, {"nucleus": "¹⁷⁷Hf", "count": 1, "place_Å": "-1.06 -3.72 -0.07", "from_the_nearest_atom_with_the_most_spin_Å": 3.09, "neighbours": "7 O at 2.03 to 2.26 Å", "spin_on_each_atom": {"HSE06": -0.005, "DD-PBE0": -0.004, "r²SCAN": -0.005, "PBEsol": -0.004}, "spin_in_its_sphere_in_HSE06": {"d": -0.004}, "isotropic_a_MHz": {"HSE06": -5.77, "DD-PBE0": -5.63, "r²SCAN": -6.04, "PBEsol": -5.54}, "axial_b_MHz": {"HSE06": -0.27, "DD-PBE0": -0.27, "r²SCAN": -0.3, "PBEsol": -0.24}, "principal_values_in_HSE06_MHz": [-6.32, -5.58, -5.42], "axis_of_b_in_HSE06": "0.69 -0.27 0.67"}], "agreement_between_methods": {"about": "Each is against HSE06. The overlap is 1 − Σ|s − s′|/Σ(|s| + |s′|) over all atoms, and is 1 where their spins are the same. The counts and the mean are over the shells above that have a principal value of 5 MHz or more in HSE06, and the mean is of the changes' sizes, in the principal value whose axis lies nearest to that of HSE06's largest. DD-PBE0 has nearly HSE06's share of exact exchange in this host, so their agreement is little test.", "DD-PBE0": {"overlap_of_the_atoms'_spins": 0.99, "shells_with_the_same_sign_of_a": "7 of 7", "same_strongest_shell": true, "mean_change_in_the_largest_principal_value_percent": 3}, "r²SCAN": {"overlap_of_the_atoms'_spins": 0.96, "shells_with_the_same_sign_of_a": "7 of 7", "same_strongest_shell": true, "mean_change_in_the_largest_principal_value_percent": 9}, "PBEsol": {"overlap_of_the_atoms'_spins": 0.9, "shells_with_the_same_sign_of_a": "7 of 7", "same_strongest_shell": true, "mean_change_in_the_largest_principal_value_percent": 18}}, "host_crystal": {"space_group": "Pc", "primitive_cell_Å": ["0.0000 5.0511 0.0000", "-0.0077 0.0000 5.0781", "5.2654 0.0000 -0.0080"], "supercell_matrix": [[-2, 1, -1], [1, -2, -1], [-1, -2, 1]], "nearest_image_Å": 12.5}, "run_times": ["a rough start in PBEsol or PBEsol+U, an HSE06 relaxation, and the couplings in HSE06 and then in the three other methods, in VASP (144 atoms): 12,394 s on 16 vCPUs (AMD EPYC)."]}